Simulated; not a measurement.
{"formula": "NH4Cl", "space_group": "P-43m", "property": "the elastic constants, and the bulk, shear and Young's moduli", "method": {"name": "small strains, starting from the crystal as relaxed in r²SCAN", "program": "our DFT code", "run_in": "r²SCAN", "as_run": ["Our DFT code strained the relaxed crystal, in r²SCAN."], "in_general": "The cell is strained slightly along each independent direction, its atoms are relaxed, and the elastic constants are read from the stresses, in the ground state's own method and magnetic order. The moduli are Hill's means for a dense polycrystal at 0 K. They say how a perfect crystal gives at first, and nothing of when it yields or breaks. Our DFT code, VASP or ABINIT gives the forces and stresses, and our own scripts fit the constants to them. Outside our DFT code they also relax the atoms, and they correct VASP's stress for its cutoff.", "caveats": ["The moduli of chains, molecules or separate atoms can depend strongly on how dispersion forces are treated. In our tests on seven such crystals, rVV10 multiplied r²SCAN's bulk modulus by 1.0 to 2.1, most in a noble gas and least in those with hydrogen bonds.", "At room temperature it is cubic, with its NH₄ ions in two orientations at random. This is the cubic form that it takes when cold, in which they all have the same."]}, "notes": ["Our DFT code strained the relaxed crystal, in r²SCAN.", "The moduli of chains, molecules or separate atoms can depend strongly on how dispersion forces are treated. In our tests on seven such crystals, rVV10 multiplied r²SCAN's bulk modulus by 1.0 to 2.1, most in a noble gas and least in those with hydrogen bonds."], "values": {"bulk_modulus_in_GPa": 26, "shear_modulus_in_GPa": 14, "Young's_modulus_in_GPa": 36}, "structure": {"cell": {"a": 3.832}, "sites": [["N", "1a", 0, 0, 0], ["H", "4e", 0.1555, 0.1555, 0.1555], ["Cl", "1b", 0.5, 0.5, 0.5]], "relaxed_in": "r²SCAN", "starting_structure": "a calculated one from the Materials Project"}, "notes_on_the_results": {"notes": ["Elastic constants in GPa (atoms relaxed under strains of about 1%): C₁₁ = 47.4, C₁₂ = 15.8, C₄₄ = 13.3.", "A polycrystal, by Hill's mean: bulk modulus 26.3 GPa, shear modulus 14.3 GPa, Young's modulus 36.2 GPa, Poisson's ratio 0.27."]}, "run_times": {"this_calculation": ["Our DFT code, r²SCAN relaxation in a fixed cell for the elastic constants, 2 runs (6 atoms, 500 k-points, 5 steps): 12 s each on 4 vCPUs (Intel Xeon)."]}}